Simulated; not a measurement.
{"formula": "LaO", "space_group": "Fm-3m", "property": "Bader charges", "method": {"name": "r²SCAN, with Bader's analysis of the density", "program": "our DFT code", "known_error": "In our tests on over 100 crystals, our DFT code's and VASP's mean charges of an element differed by 0.01 e in the median, and by about 0.3 e at most, in perchlorates, where our DFT code's match a calculation with all the electrons."}, "notes": ["A Bader charge is not an oxidation state: in a salt it's usually smaller, and in an alloy it also counts how the atoms share the space.", "Our own script averages the atoms' charges, and gives any maximum of the density on a bond between two like atoms of a non-metal or metalloid to those atoms.", "Electrons between the atoms, as in an electride, count as an atom's unless the density has a maximum there."], "values": {"mean_charges_e": {"La": 1.49, "O": -1.49}, "mean_basin_volumes_Å3": {"La": 21.0, "O": 13.1}}, "structure": {"cell": {"a": 5.149}, "sites": [["La", "4a", 0, 0, 0], ["O", "4b", 0.5, 0.5, 0.5]], "relaxed_in": "r²SCAN", "starting_structure": "a calculated one from the Materials Project"}, "ground_state": {"method": "r²SCAN", "program": "our DFT code", "energy_above_hull_meV_per_atom": 13, "magnetic_order": "none"}, "run_times": {"this_property": ["Our DFT code, r²SCAN single point with Bader charges (2 atoms, 18×18×18 k-mesh): 4 s on 4 vCPUs (AMD EPYC)."]}}